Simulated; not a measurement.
{"formula": "NaNp2F8", "space_group": "P-1", "property": "plasma frequency and Fermi velocity", "method": {"name": "r²SCAN+U (U = 1 eV on Np)", "program": "The DFT code and BoltzTraP2 26.3.1", "known_error": "In our tests on 28 metals, its plasma frequencies missed the measured ones by 13% in the median and were mostly too high, most of all in the magnets Fe and FeSn, at 1.7 and 2.6 times the measured."}, "notes": ["BoltzTraP2 interpolated the bands from 2018 irreducible k-points. The sums over the Fermi surface are at 300 K, without spin–orbit coupling. The plasma frequency is Drude's, unscreened. All electrons are taken to have one mean free path λ, which isn't calculated. Correlations that make electrons heavier are left out.", "In reality an actinide's 5f bands are much changed by spin–orbit coupling and by correlation, which are left out, so these figures are only a rough guide wherever those bands reach the Fermi level.", "These figures depend on the U, and this method can leave a real Mott insulator metallic.", "These are the figures of the magnetic order that is given, and can change much with that order.", "The remaining notes are on the crystal's structure and ground state.", "The ground state's moments on neptunium are the spins alone, without the orbital moments that spin–orbit coupling brings. The real moments on neptunium, and their order, may be quite different, or they may vanish.", "An order of f orbitals can distort a crystal far more here than it really does.", "r²SCAN+U can choose the wrong magnetic order, or give one to a crystal that really has none."], "caution": "The crystal's structure or ground state is in some doubt; see the notes after the results.", "structure": {"cell": {"a": 4.124, "b": 6.486, "c": 6.637, "alpha": 67.78, "beta": 72.36, "gamma": 77.01}, "sites": [["Na", "1a", 0, 0, 0], ["Np", "2i", 0.4076, 0.3223, 0.3217], ["F", "2i", 0.0037, 0.2007, 0.2258], ["F", "2i", 0.1938, 0.5084, 0.6028], ["F", "2i", 0.3872, 0.6753, 0.0624], ["F", "2i", 0.4469, 0.0657, 0.6665]], "relaxed_in": "r²SCAN+U (U = 1 eV on Np)", "starting_structure": "a calculated one from the Alexandria database"}, "values": {"plasma_frequency_eV": 0.46, "rms_fermi_velocity_1e5_m_per_s": 0.37, "resistivity_times_mean_free_path_1e-16_ohm_m2": 93.1, "lowest_plasma_frequency_eV": 0.2, "highest_plasma_frequency_eV": 0.65, "resistivity_times_mean_free_path_along_best_axis_1e-16_ohm_m2": 48.6, "resistivity_times_mean_free_path_along_worst_axis_1e-16_ohm_m2": 424, "spin_polarisation_of_current_percent": 100}, "ground_state": {"method": "r²SCAN+U", "program": "dft", "energy_above_hull_meV_per_atom": 40, "magnetic_order": "ferromagnetic", "kind_of_order_is_decided_in_this_method": false}, "notes_on_the_results": {"notes": ["The plasma frequency is 0.65 eV at 4° from [01−1], 0.41 at 7° from a and 0.20 at 5° from [1−1−1], with a root mean square of 0.46.", "The resistivity times λ is 48.6 × 10⁻¹⁶ Ω m² at 3° from [01−1], 108 at 7° from a and 424 at 5° from [1−1−1], with a harmonic mean of 93.1.", "The mean plasma frequency is 0.46 eV for the majority spin and 0.00 eV for the minority spin, which add in squares. In these sums the two spins have 0.80 and 0.00 states per eV and atom. With one relaxation time, the current's spin polarisation is 100%, in favour of the majority spin.", "The remaining notes are on the crystal's structure and ground state.", "The crystal's relaxation began in space group C2/m with 11 atoms in the primitive cell, and didn't keep that symmetry.", "The magnetic order is undecided, since the lowest states are too close to rank with confidence.", "The ground state's Fermi level lies about 0.1 eV above a gap of about 0.8 eV, with 1 electron between them for every 11 atoms, and about 0.1 eV below a gap of about 1.6 eV, with 1 hole between them for every 11 atoms.", "The crystal comes out as a metal with its U, which suits insulators: a U favours moments, and an order of charges or orbitals that would open a gap can be missed."]}, "run_times": {"this_property": ["r²SCAN+U single point with band energies, 6 runs (11 atoms, 576 k-points, spin-polarised): from 75 s (bands at 722 k-points) to 3.3 min (bands at 320 k-points) on 16 vCPUs, summing to 11 min.", "BoltzTraP2, band interpolation and Boltzmann transport, 3 runs (11 atoms, 2 bands): from 3 s (270 irreducible k-points) to 18 s (2,018 irreducible k-points) on 4 vCPUs (AMD EPYC), summing to 25 s.", "Together these used 3.1 vCPU-hours."]}}